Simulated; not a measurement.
{"formula": "CuC3NH4I", "space_group": "P-1", "property": "point defect", "of": {"defect": "N vacancy"}, "method": {"name": "HSE06 supercell at one k-point, with the atoms held where r²SCAN+rVV10 left them after a search in PBEsol, and corrected for its size", "program": "VASP 6.6.1, with our DFT code for the band gap and the permittivities, and pydefect 0.10.1 for the correction", "known_error": "Seven anion vacancies' levels were 0.5 eV from measured ones on average."}, "notes": ["Charges from +3 to −1 were calculated, in a supercell of 100 atoms whose images lie 10.3 Å apart. There, at one mean-value k-point, away from Γ, VASP relaxed eleven defect structures with PBEsol, and then, with r²SCAN+rVV10, the best at each charge that the defect held. A relaxation stops, often at its first step in the second functional, once it is predicted to gain under 4 meV more in the first or 8 meV in the second, and that gain is counted. One that runs out of steps may have up to 50 meV left. The size correction (after Kumagai and Oba) uses a static permittivity of 4.2 to 5.9 by axis.", "Only the nearest neighbours are listed, so longer bonds may be left out.", "The remaining notes are on the crystal's structure and ground state.", "Another structure of this formula may hold other molecules, as an isomer does, and then isn't a form of the same compound.", "r²SCAN binds monovalent Cu in halides too weakly against divalent Cu and the metal, by 0.3 to 0.5 eV for each Cu atom in our tests against measurement. So it makes the real CuCl, CuBr and CuI unstable, and halides with less Cu too stable.", "r²SCAN+rVV10 puts Cu's and Ag's filled d levels too high, so such a compound's gap is typically 0.6 to 1.1 eV too narrow, and can close."], "caution": "The crystal's structure or ground state is in some doubt; see the notes after the results.", "structure": {"cell": {"a": 4.204, "b": 7.983, "c": 8.173, "alpha": 111.43, "beta": 102.87, "gamma": 93.07}, "sites": [["N", "2i", 0.1155, 0.1502, 0.1651], ["H", "2i", 0.1502, -0.0078, 0.7299], ["H", "2i", 0.2705, 0.4176, 0.032], ["H", "2i", 0.3819, 0.6455, 0.8532], ["H", "2i", 0.5077, 0.2731, 0.9037], ["Cu", "2i", 0.2769, 0.3587, 0.404], ["C", "2i", 0.0817, 0.9958, 0.8513], ["C", "2i", 0.1998, 0.1461, 0.0137], ["C", "2i", 0.4131, 0.3055, 0.0239], ["I", "2i", 0.1716, 0.6832, 0.407]], "relaxed_in": "r²SCAN+rVV10", "starting_structure": "a measured one from the Crystallography Open Database"}, "values": {"host_band_gap_eV": 2.03, "stable_charges": [0, -1], "transition_levels": [{"charges": "0/-1", "above_valence_band_eV": 1.24, "below_conduction_band_eV": 0.79}]}, "ground_state": {"method": "r²SCAN+rVV10", "program": "our DFT code", "energy_above_hull_meV_per_atom": 189, "magnetic_order": "none"}, "notes_on_the_results": {"notes": ["VASP then ran HSE06 on two of the defect's structures and on the perfect cell, with the atoms held. Those are the states that were stable in r²SCAN or might become so, and the hybrid hasn't tested any other charge. The valence-band top is the perfect cell's highest level, moved by r²SCAN's step from its k-point to the true top, and the gap of 2.0 eV is HSE06's by our DFT code. These values leave out spin–orbit coupling, which narrows the ground state's gap by 0.06 eV.", "As the Fermi level rises through the gap, the defect's charge goes from 0 to −1. (0/−1) lies 1.24 eV above the valence-band top and 0.79 eV below the conduction-band bottom. No positive state was found to be stable in the gap.", "Counting from the valence-band top, the study from r²SCAN+rVV10's energies, in the same gap, has (0/−1) at 1.27 eV.", "At a charge of 0, with one unpaired electron and 74% of the atoms' spin on three C, one H atom nearby moves 1.2 Å towards the site, and then has 1 C at 1.08 Å, and two C have formed a bond of 1.39 Å. At a charge of −1, one H atom nearby moves 1.2 Å towards the site, and then has 1 C at 1.08 Å, and two C have formed a bond of 1.42 Å.", "The remaining notes are on the crystal's structure and ground state.", "Its volume ends 6% smaller than in the measured structure from which it began. The calculation leaves out thermal and zero-point expansion.", "Another structure of this formula, a measured one (COD 7217320) in space group Pcca, lies 5 meV per atom below the crystal."]}, "run_times": {"this_property": ["Our DFT code, r²SCAN single point (20 atoms, 48 k-points): 27 s on 4 vCPUs (Intel Xeon).", "Our DFT code, r²SCAN single point (20 atoms, 168 k-points): 22 s on 16 vCPUs (Intel Xeon).", "Our DFT code, r²SCAN single point with band energies, 4 runs (20 atoms): from 8 s (48 k-points, bands at 30 k-points) to 12 s (48 k-points, bands at 170 k-points) on 16 vCPUs (Intel Xeon), summing to 41 s.", "Our DFT code, HSE06 single point with band energies (20 atoms, 72 k-points, bands at 6 k-points): 5.3 min on 16 vCPUs (Intel Xeon).", "Our DFT code, r²SCAN DFPT Γ-point phonons, permittivity and Born charges with their ground state (20 atoms, 112 k-points, further k-points of its own for the field's response): 2.0 min on 16 vCPUs (Intel Xeon).", "pydefect, finite-size charge corrections, 11 runs: 2 to 3 s each on 4 vCPUs (AMD EPYC), summing to 30 s.", "Its runs, timed or not, include those on the perfect crystal, and the semilocal search for the defect's structures."]}}